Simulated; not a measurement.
{"formula": "CaAl12Si4O27", "space_group": "P-3", "property": "lattice thermal conductivity", "of": {"temperature_K": 600}, "method": {"name": "the phonons' Boltzmann equation with three-phonon, four-phonon and isotope scattering, and wave-like tunnelling between branches, on forces from r²SCAN", "program": "The DFT code, phono3py 4.13 and FourPhonon 1.3, with our own scripts for the force constants", "known_error": "In our test of r²SCAN near 300 K on 44 crystals that are bonded in three dimensions, it lay typically 13% above single crystals' measured values and 50% above polycrystals', and one in ten was off by a factor of 2."}, "notes": ["The conductivity is a mean over directions, for the perfect lattice as it is at 0 K, whether or not that survives to this temperature.", "The force constants were fitted to the forces in 48 randomly displaced supercells, with Born charges found by perturbation theory with r²SCAN.", "The strongest bonds set the cubic forces' share, which says little of a loosely held atom.", "The carriers' medians are weighted by the heat that each mode carries, and that of the free path needn't be the product of the other two. These medians follow whichever modes still carry the heat, so more scattering can raise them.", "Branches are counted from the lowest at each wavevector.", "The phonons' mesh has 125 wavevectors, and a listed mode's share of the heat is that of all its equivalent wavevectors together. The modes nearest Γ also stand for the longer waves that the mesh misses, so their shares, and those of the lowest frequencies, depend on the mesh.", "Tunnelling between branches is in the conductivity, and is left out of the shares of the heat and of the medians.", "An element's sites are numbered in the order in which the structure lists them.", "Wavevectors q are in the reciprocal axes of the conventional cell.", "The remaining notes are on the crystal's structure and ground state.", "The measured crystal that matches it was made under high pressure, and may be only metastable at normal pressure.", "The gap in r²SCAN is typically 20 to 30% too narrow, by our tests."], "values": {"conductivity_W_per_m_K": 5.0, "conductivity_by_axis_W_per_m_K": {"a": 5.0, "b": 5.0, "c": 5.0}, "isotopically_pure_conductivity_W_per_m_K": 5.0, "conductivity_in_100_nm_grains_W_per_m_K": 4.4, "conductivity_by_axis_within_one_100_nm_grain_W_per_m_K": {"a": 4.5, "b": 4.5, "c": 4.2}, "frequency_below_which_heat_is_carried_in_100_nm_grains_cm-1": {"50%": 147, "90%": 419}, "percent_of_heat_by_the_lowest_three_branches_in_100_nm_grains": 46, "lattice_thermal_diffusivity_mm2_per_s": 1.2, "isochoric_heat_capacity_MJ_per_m3_K": 4.07, "heat_carriers": {"median_free_path_nm": 9.7, "median_speed_km_per_s": 5.4, "median_lifetime_ps": 2.0, "percent_of_heat_capacity_that_carries_half_the_heat": 0.5}, "frequency_below_which_heat_is_carried_cm-1": {"50%": 108, "90%": 384}, "percent_of_heat_by_frequency_cm-1": {"0 to 100": 41, "100 to 200": 33, "200 to 300": 12, "300 to 400": 5, "400 to 500": 4, "500 to 600": 3, "over 600": 3}, "percent_of_heat_by_branch": {"1": 16, "2": 25, "3": 13, "4": 3, "5": 4, "6": 4, "7 to 132": 35}, "modes_that_carry_the_most_heat": [{"branch": 2, "at": "q = (1/5, 0, 0)", "equivalent_wavevectors": 6, "frequency_cm-1": 63, "speed_km_per_s": 5.7, "lifetime_ps": 7.8, "percent_of_heat": 7.7}, {"branch": 3, "at": "q = (0, 0, 1/5)", "equivalent_wavevectors": 2, "frequency_cm-1": 80, "speed_km_per_s": 10, "lifetime_ps": 7.9, "percent_of_heat": 5.9}, {"branch": 3, "at": "q = (1/5, 0, 0)", "equivalent_wavevectors": 6, "frequency_cm-1": 106, "speed_km_per_s": 8.2, "lifetime_ps": 2.8, "percent_of_heat": 5.8}, {"branch": 2, "at": "q = (1/5, 0, 1/5)", "equivalent_wavevectors": 6, "frequency_cm-1": 79, "speed_km_per_s": 5.6, "lifetime_ps": 7.5, "percent_of_heat": 5.7}, {"branch": 2, "at": "q = (0, 1/5, 1/5)", "equivalent_wavevectors": 6, "frequency_cm-1": 79, "speed_km_per_s": 5.7, "lifetime_ps": 6.9, "percent_of_heat": 5.4}, {"branch": 1, "at": "q = (1/5, 0, 0)", "equivalent_wavevectors": 6, "frequency_cm-1": 62, "speed_km_per_s": 5.8, "lifetime_ps": 4.6, "percent_of_heat": 4.7}, {"branch": 1, "at": "q = (1/5, 0, 1/5)", "equivalent_wavevectors": 6, "frequency_cm-1": 78, "speed_km_per_s": 5.5, "lifetime_ps": 5.1, "percent_of_heat": 3.7}, {"branch": 1, "at": "q = (0, 1/5, 1/5)", "equivalent_wavevectors": 6, "frequency_cm-1": 76, "speed_km_per_s": 5.4, "lifetime_ps": 4.6, "percent_of_heat": 3.2}], "heat_capacity_weighted_anharmonic_linewidth_percent_of_frequency": 2.4, "cubic_forces_at_classical_thermal_displacements_percent_of_harmonic": 15, "four_phonon_percent_of_heat_carrying_phonons_scattering": 10, "tunnelling_percent_of_conductivity": 33}, "structure": {"cell": {"a": 7.232, "c": 8.61}, "sites": [["Ca", "1a", 0, 0, 0], ["Al", "6g", 0.0501, 0.2568, 0.3535], ["Al", "6g", 0.0859, 0.4532, 0.8652], ["Si", "2d", "1/3", "2/3", 0.1413], ["Si", "2d", "1/3", "2/3", 0.5535], ["O", "1b", 0, 0, 0.5], ["O", "2d", "1/3", "2/3", 0.7507], ["O", "6g", 0.045, 0.2252, 0.7587], ["O", "6g", 0.1039, 0.4918, 0.2383], ["O", "6g", 0.1551, 0.6984, 0.0008], ["O", "6g", 0.1648, 0.744, 0.5079]], "relaxed_in": "r²SCAN", "starting_structure": "a measured one from the Crystallography Open Database"}, "ground_state": {"method": "r²SCAN", "program": "dft", "energy_above_hull_meV_per_atom": 27, "magnetic_order": "none"}, "notes_on_the_results": {"notes": ["The conductivity would be 9% higher without four-phonon scattering, and unchanged in the relaxation-time approximation.", "Our own correction for the longest sound waves, which phono3py's mesh samples poorly, gives 12% of the conductivity.", "The grains' walls are taken to scatter every phonon. The conductivity in grains includes 1.7 W/(m K) of tunnelling, which was calculated again with the walls' scattering added to the modes' widths. The values by axis within one grain include tunnelling.", "Tunnelling isn't calculated again for the mean values without four-phonon scattering and with one isotope of each element, but is held at 1.7 W/(m K).", "By the fitted force constants, the lowest optical mode at Γ is 124 cm⁻¹, moving the atoms mostly perpendicular to c, with 89% of its kinetic energy on Ca; and the lowest mode of the waves that double the cell, at A, is 101 cm⁻¹, moving the atoms mostly perpendicular to c, with 31% of its kinetic energy on Ca, 31% on O (10% on O4 and 10% on O5) and 31% on Al (21% on Al2 and 10% on Al1). A mode can be low because its atoms are heavy, so these shares needn't show which atom is held most loosely.", "A separate calculation of its harmonic spectrum, by frozen waves, found no imaginary mode at its own wavevectors."]}, "run_times": {"this_property": ["Drawing of randomly displaced supercells: 5 s on 4 vCPUs (Intel Xeon).", "r²SCAN single point, 52 runs: from 10 s (132 atoms, 2 k-points) to 79 s (220 atoms, 6 k-points) on 16 vCPUs (AMD EPYC), summing to 24 min.", "r²SCAN DFPT permittivity and Born charges with their ground state (44 atoms, 24 k-points, further k-points of its own for the field's response): 20 s on 16 vCPUs (AMD EPYC).", "phono3py and FourPhonon, phonon Boltzmann transport with three-phonon scattering and randomly sampled four-phonon processes, after a fit of force constants to given forces (44 atoms, 125 three-phonon q-points): 20 min on 16 vCPUs (Intel Xeon).", "Together these used 12 vCPU-hours."]}}